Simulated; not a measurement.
{"formula": "Li6O(AsO4)Br", "space_group": "F-43m", "property": "electric field gradients and quadrupole couplings", "method": {"name": "r²SCAN", "program": "dft", "known_error": "In our tests on 74 crystals, 83 quadrupole couplings of various elements lay typically 10% from the measured ones, and within 25% four times in five, though small ones can be far off."}, "notes": ["The gradients are for atoms at rest. Vzz is the tensor's principal value of largest size. A coupling is the size of eQVzz/h, for the isotope's tabulated quadrupole moment Q (Stone, IAEA, INDC(NDS)-0833, 2021). A site's number counts its element's sites in the structure's order.", "The remaining notes are on the crystal's structure and ground state.", "The gap in r²SCAN is typically 20 to 30% too narrow, by our tests."], "caution": "Some of these results are doubtful; see the notes after them.", "values": {"sites": {"Li": {"Vzz_1e21_V_per_m2": 0.29, "asymmetry": 0.93, "Vzz_axis": "along ⟨110⟩", "isotope": "7Li", "quadrupole_coupling_size_MHz": 0.282, "highest_NQR_line_MHz": 0.16}, "As": {"Vzz_1e21_V_per_m2": 0.0}, "O1": {"Vzz_1e21_V_per_m2": 0.0}, "O2": {"Vzz_1e21_V_per_m2": 12.1, "asymmetry": 0.0, "isotope": "17O", "quadrupole_coupling_size_MHz": 7.47, "highest_NQR_line_MHz": 2.24}, "Br": {"Vzz_1e21_V_per_m2": 0.0}}}, "structure": {"cell": {"a": 8.43}, "sites": [["Li", "24f", 0.2334, 0, 0], ["As", "4c", 0.25, 0.25, 0.25], ["O", "4a", 0, 0, 0], ["O", "16e", 0.3657, 0.3657, 0.3657], ["Br", "4d", 0.75, 0.75, 0.75]], "relaxed_in": "r²SCAN", "starting_structure": "a calculated one, made by putting other elements into a structure from the Materials Project or the Crystallography Open Database and relaxing it with the learned potential PET-OMat"}, "ground_state": {"method": "r²SCAN", "program": "dft", "energy_above_hull_meV_per_atom": 10, "magnetic_order": "none"}, "notes_on_the_results": {"notes": ["Where the asymmetry is near 1, Vzz's sign and axis say little."]}, "run_times": {"this_property": ["r²SCAN single point with electric field gradients (13 atoms, 7×7×7 k-mesh): 9 s on 4 vCPUs (AMD EPYC)."]}}